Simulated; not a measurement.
{"film": "amorphous In–Ga oxide (In:Ga = 1:2)", "defect": "an added H₂ molecule", "series": "H₂ molecules in amorphous In–Ga oxide (In:Ga = 1:2), from site to site", "method": "Plane-wave PAW DFT in our DFT code, at the one k-point (¼, ¼, ¼) and at the film's own fixed lattice. r²SCAN found the structures, with the middle of a smooth cutoff at 330 eV in the searches and then at 540 eV. HSE06, DD-PBE0 and HISS are single points at those structures, at 510 eV. DD-PBE0 has 1/ε∞ = 0.284 of exact exchange, by the film's calculated ε∞, and HISS is a double range-separated hybrid. An even number of electrons was relaxed without spin, and then tested for a lower magnetic state in r²SCAN, but in the hybrids only at saddles with a narrow gap. \"HSE06, relaxed\" is no single point, but has each structure converged again in HSE06. At each charge DFT relaxed starting structures about the site, and for a full shell that stayed there a learned potential proposed more. The lowest form at the site was taken, which needn't be the lowest in the cell. Where hops were searched, it then settled, step by step, into any lower minimum that it reaches with its electrons kept, either over less than 0.2 eV or, if that minimum is no hop away, by a way no higher than its lowest hop. Values are for the settled form unless they say otherwise. Only intact H₂ was searched, and a split pair may lie lower. Its turning is treated as a harmonic vibration, which is crude in a wide void. A formation energy has the Fermi level at the conduction edge, counts O from ½O₂ and H from ½H₂ at rest, and has Kumagai and Oba's correction for a charge's images. A level (q/q′) is the Fermi level at which those charges tie. Levels are counted from the same method's conduction edge in the perfect cell, with its atoms at rest, so a negative one is in the gap and a positive one in the band. That edge is at Γ, from a 2×2×2 mesh. Electrons that spread over more than a quarter of the atoms are the band's, and give no value. Atoms' shares and charges, lengths and harmonic wavenumbers are r²SCAN's. A free energy adds the ideal gas and three modes for each atom that comes or goes, and no other change in the film's vibrations or edges. To see whether the glass itself had relaxed, each full shell's form was undone, with any missing O put back in the best of up to 25 holes. A form one hop away wasn't, and may include such a gain. It's the end of one of the lowest few hops, and others may end lower. In, Ga and Zn count as bonded to O within 2.65, 2.35 and 2.5 Å, and to H within 2.45, 2.2 and 2.25. A bond to O is broken or made if it passes that by 0.15 Å on both sides. Coordinates are in Å from the O, the vacant site, the H or the middle of two H.", "film's_making": "The film is modelled by 8 cubic, periodic and stoichiometric cells of 180 atoms, with no surface and no hydrogen of their own. A learned potential cooled each from a melt, at 10 K/ps from 1,900 to 700 K, at no pressure. r²SCAN relaxed the cells to zero pressure, though a cube keeps a shear stress of about 1 GPa, and aged them: it put a vacancy (neutral, and +2) or a proton at each O, or a hydride beside each metal atom, relaxed, undid that and relaxed again, and kept any form that was over 0.04 eV lower with no O–O or metal–metal bond. A wider search can still find lower ones. A sputtered or ALD film isn't made so, and its structure may differ.", "known_errors": "At 34 sites r²SCAN's search was repeated with twice the effort and another seed. Of their 60 forms, 49 kept their energy within 0.05 eV. Seven came out lower, by up to 0.4 eV (about 30% of r²SCAN's gap), and four higher, by up to 0.75. Forms in five compositions were relaxed again in cells eight times as large, in r²SCAN at the lower cutoff and with no new search. Some bare vacancies then gave their electrons to the band, and fell by 0.4 to 1.5 eV (30% of r²SCAN's gap or more), so the small cell can hold forms that a film wouldn't. They were all three neutral ones whose filled level lay within 0.3 eV of the conduction edge, three of 13 from there to 0.7, and seven of nine at +1 within 0.6, but none of 13 deeper forms. With electrons kept at the defect, 39 levels moved by 0.05 eV (root mean square; 4% of that gap), and 81 formation energies by 0.06, but 20 others, in which more than five atoms move over 0.5 Å, by 0.18 (15%). At the same structures, 16 r²SCAN levels differed in VASP by 0.04 eV, and 40 formation energies by 0.07 (root mean squares; 3 and 5% of the gap). From each method's conduction edge, 29 levels lay on average 0.57 eV higher in r²SCAN than in the RPA with G₀W₀'s edge, and 0.40 higher in HSE06 (19 and 14% of G₀W₀'s gap). DD-PBE0's and HISS's differed from the RPA's by 2 and 5% of it (root mean squares), though their gaps are 17% wider.", "lab_check": "We found no measured energy of H₂ in such a film, so that is unchecked. In crystalline ZnO, r²SCAN's harmonic H–H stretch was 1.4% under the one that measured lines imply.", "cell": {"atoms": "In24 Ga48 O108", "side_Å": 12.97, "film's_density_g/cm³": 5.82}, "site": "cell 3, site 79, an O that was chosen beside its cell's widest void", "cell's_gap_eV": {"r²SCAN": 1.88, "HSE06": 2.96, "DD-PBE0": 3.99, "HISS": 3.95, "HSE06, relaxed": 3.03}, "charges": [{"charge": "0", "starting_structures": "33, of which 10 went to another place or bonding", "hydrogen_is": "H₂", "hydrogen": [{"nearest_O_Å": 2.29, "other_H_Å": 0.739, "Bader_charge_e": 0.0}, {"nearest_O_Å": 2.369, "other_H_Å": 0.739, "Bader_charge_e": -0.02}], "from_the_chosen_site_Å": 2.43, "film's_change": {"furthest_move": "O by 0.12 Å"}, "atoms_within_3.5_Å_xyz": "H -0.17 -0.31 0.11; H 0.17 0.31 -0.11; O -1.57 1.35 1.48; O 1.19 -1.91 -1.27; O 0.06 -2.07 1.56; O 0.77 0.62 -2.47; O 2.50 -0.21 0.97; O 0.38 2.63 -0.56; O -2.12 0.93 -1.54; Ga 2.60 -0.79 -0.81; Ga -0.54 1.89 -2.05; Ga 0.12 -1.11 -2.62; Ga -2.80 0.64 0.20; Ga 1.45 -1.06 2.27; Ga -0.29 2.70 1.17; O -2.65 -1.21 0.62; O 0.69 0.38 3.10; Ga -1.69 -1.93 2.10; O -1.60 -1.81 -2.32", "H's_wavenumbers_cm⁻¹": [4423, 645, 535, 444, 374, 309], "formation_energy_eV": {"r²SCAN": 0.4, "HSE06": 0.5, "DD-PBE0": 0.48, "HISS": 0.4, "HSE06, relaxed": 0.5}, "to_add_for_a_free_energy_eV": {"for its H, against 0.05 bar of H₂": {"100 °C": 0.62, "250 °C": 0.83, "400 °C": 1.04}}}], "note_on_the_runs": "A run of rough relaxations has up to four, with the time of all and the steps of the longest.", "run_times": ["rough r²SCAN relaxations of a search, in our DFT code, 11 runs (180 to 182 atoms): 40 to 442 s each on 8 vCPUs (AMD EPYC, Intel Xeon).", "relaxations with a learned potential, and not DFT (182 atoms): 6 s on one shared H100.", "r²SCAN relaxation and single point, in our DFT code, 2 runs (180 to 182 atoms): 154 to 231 s each on 8 vCPUs (AMD EPYC).", "single points in HSE06, DD-PBE0, HISS, with the search for lower states, in our DFT code (182 atoms): 45 s on one H100.", "HSE06 relaxation and single point, in our DFT code (182 atoms): 25 s on one H100.", "r²SCAN force constants by finite differences, in our DFT code (182 atoms): 310 s on 8 vCPUs (AMD EPYC).", "the molecule H₂ in each method, in our DFT code (2 atoms): 43 s on one H200.", "single points in HSE06, DD-PBE0, HISS, with the search for lower states, in our DFT code (180 atoms): 37 s on one H200.", "HSE06 relaxation and single point, in our DFT code (180 atoms): 19 s on one H200.", "single points in r²SCAN, HSE06, DD-PBE0, HISS, with the search for lower states, in our DFT code (180 atoms): 122 s on one H200.", "single points in HSE06, with the search for lower states, in our DFT code (180 atoms): 35 s on one H200."]}